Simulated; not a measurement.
{"formula": "Fe3Co4Ga", "space_group": "P4/mmm", "property": "optical response and colour of a metal", "method": {"name": "r²SCAN", "program": "dft", "known_error": "In our tests on 21 metals, its reflectance near 633 nm missed the measured one by 4 percentage points in the median, but by 19 to 28 in copper, TiN and AuAl₂, and in an earlier test by 38 in VN."}, "notes": ["The spectrum is that of independent particles, without local fields or spin–orbit coupling. The free electrons' damping isn't calculated, but taken as 0.1 eV. The transitions between bands are smeared by 0.1 eV, and their lifetimes, which would smooth peaks and dips, are left out.", "A reflectance is a flat surface's at normal incidence, and the colour is that of its mirror reflection in daylight. They and ε are means over polarisations. The film is free-standing and has that mean ε, and the sunlight is AM1.5G. The sphere is far smaller than the wavelength, and a value for a range is a mean over photon energy. The dip is the lowest clear local minimum from 390 to 750 nm, and its place is only rough.", "These are the figures of the magnetic order that is given, and can change much with that order. The plasma energy and colour can be far off if the moments are false.", "The lowest plasmon is taken as the first energy at which ε₁ rises through zero with an ε₂ under 2, or under 5 if that zero is sharp. The strongest peak of energy loss can lie far higher. Over 8 eV ε₁ often grazes zero, so the plasmon can be many eV wide, and another zero could have counted. Its energy hasn't been tested against measurement.", "The remaining notes are on the crystal's structure and ground state.", "r²SCAN can give a metal moments that are too large, or that the real one lacks, and can choose the wrong order."], "structure": {"cell": {"a": 4.016, "c": 5.69}, "sites": [["Fe", "1a", 0, 0, 0], ["Fe", "1b", 0, 0, 0.5], ["Fe", "1c", 0.5, 0.5, 0], ["Co", "4i", 0, 0.5, 0.2435], ["Ga", "1d", 0.5, 0.5, 0.5]], "relaxed_in": "r²SCAN", "starting_structure": "a calculated one from the Alexandria database"}, "values": {"unscreened_plasma_energy_of_free_electrons_eV": 5.74, "least_unscreened_plasma_energy_over_polarisations_eV": 5.62, "polarisation_of_plasmon_and_onset": "none, as they are those of the mean ε", "lowest_plasmon_eV": 16.1, "interband_onset_eV": null, "reflectance_percent": {"450 nm": 53, "550 nm": 58, "633 nm": 60, "650 nm": 60}, "permittivity_at_633_nm": {"ε1": -2.8, "ε2": 26}, "dip_in_reflectance": {"wavelength_nm": 460, "reflectance_percent": 53}, "interband_ε2": {"0.5 eV": 29, "0.75 eV": 15, "1 eV": 13, "1.25 eV": 23, "1.5 eV": 26, "2 eV": 24, "3 eV": 19, "5 eV": 5.3}, "plasmonic_quality_−ε1/ε2_at_633_nm": 0.11, "colour_CIELAB": {"L*": 80, "a*": 0, "b*": 4, "C*": 4}, "sunlight_absorbed_by_an_opaque_piece_percent": 39, "daylight_through_a_10_nm_film_percent": 19, "width_of_hyperbolic_range_eV": 0.0, "absorption_of_a_small_sphere_in_water_um2_per_um3": {"400 to 700 nm": 13, "700 to 1350 nm": 5.4}, "mean_interband_ε2_from_800_to_2500_nm": 20}, "ground_state": {"method": "r²SCAN", "program": "dft", "energy_above_hull_meV_per_atom": 0, "magnetic_order": "ferromagnetic"}, "notes_on_the_results": {"notes": ["The free electrons' plasma energy is 5.74 eV (5.6 across c and 6.0 along c). The mean ε₁ first rises through zero at 1.08 eV, but with an ε₂ of 20 that is too damped to count as a plasmon. The lowest zero that is sharp, or has little loss, is the plasmon at 16.10 eV.", "Up to 8 eV, the mean ε₂ of the transitions between bands has local peaks of 29 at 1.8 eV and 6.3 at 7.2 eV. It is already over 1 at 0.3 eV, the lowest energy that is looked at, so no onset is given. A clear window, in which it stays under 1 just above the plasmon, is looked for only where the plasmon lies under 5 eV.", "The absorption of a small sphere of it in water has no strong, clear peak between 0.5 and 5 eV, but rises to 99 μm² per μm³ by 5 eV. The sphere's plasmon needs ε₁ near −3.5 and a small ε₂.", "From 1.75 eV to 1.95 eV, ε₁ is negative for one polarisation and positive for another, and that is the widest of several such stretches. But to count as hyperbolic it has to be larger in size than ε₂ in both, and no such range is 0.05 eV wide. Within that stretch it comes nearest at 1.85 eV, where ε is −3.6 + 29i across c and 3.6 + 30i along c."]}, "run_times": {"this_property": ["r²SCAN single point with independent-particle optics (8 atoms, 864 k-points, 66 empty bands, spin-polarised): 36 min on 4 vCPUs (AMD EPYC)."]}}